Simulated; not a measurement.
{"formula": "IrSb3", "space_group": "Im-3", "property": "the gap and the moments in a hybrid functional", "method": {"name": "a hybrid functional, starting from the crystal as relaxed in r²SCAN", "program": "dft", "settings": {"hybrid": "r2SCAN0"}, "run_in": "r²SCAN0", "as_run": ["The DFT code calculated the crystal as relaxed in r²SCAN, with no atom moved, in r²SCAN0, which has 25% exact exchange at every range, with the rest of exchange and correlation from r²SCAN."], "in_general": "Bands and any moments are made self-consistent in the hybrid from the ground state's magnetic order, with atoms held and without spin–orbit coupling. The less a crystal screens, the more exact exchange it needs. In our tests against 125 nonmagnetic solids' measured gaps, HSE06 was mostly nearer where PBE0 gave under 5 eV, which averaged 0.5 too wide. PBE0 was nearer above. Beyond 6.5 eV both fell short. The DFT code gives the levels and the moments, and our own scripts find the band edges among them."}, "notes": ["The DFT code calculated the crystal as relaxed in r²SCAN, with no atom moved, in r²SCAN0, which has 25% exact exchange at every range, with the rest of exchange and correlation from r²SCAN."], "values": {"band_gap_by_r²SCAN0_in_eV": 1.38}, "structure": {"cell": {"a": 9.327}, "sites": [["Ir", "8c", 0.25, 0.25, 0.25], ["Sb", "24g", 0, 0.1534, 0.3397]], "relaxed_in": "r²SCAN", "starting_structure": "a measured one from the Crystallography Open Database"}, "notes_on_the_results": {"notes": ["Band gap (r²SCAN0): 1.38 eV, direct, at Γ. r²SCAN's own gap is 0.36 eV, and direct."]}, "run_times": {"this_calculation": ["r²SCAN0 single point (16 atoms, 32 k-points): 22 s on 16 vCPUs (AMD EPYC).", "r²SCAN0 single point with band energies (16 atoms, 32 k-points, bands at 1 k-point): 40 s on 16 vCPUs (AMD EPYC).", "Together these used 17 vCPU-minutes."]}}